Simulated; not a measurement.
{"formula": "HfV2", "space_group": "Fd-3m", "property": "sound speeds, the Debye temperature, and rough estimates of the thermal conductivity", "method": {"name": "Christoffel's equation for sound, starting from the crystal as relaxed in rev-vdW-DF2", "program": "VASP 6.6.1", "run_in": "rev-vdW-DF2", "by_quantity": ["Debye temperature, longitudinal speed of sound, transverse speed of sound: rev-vdW-DF2, from the elastic constants"], "in_general": "The elastic constants, from strained cells in the ground state's own method, give the speeds and the Debye temperature. Cahill's model gives the conductivity of a glass, and Slack's formula a rough one for the crystal, with no scattering calculated and the anharmonicity guessed from Poisson's ratio. In our test on 51 measured crystals, with r²SCAN's elastic constants, Slack's was typically off by a factor of 2.6, either way. The ground state's own program gives the stresses. Our own scripts fit the elastic constants to them, and apply the published formulas."}, "values": {"longitudinal_sound_speed_of_a_polycrystal_in_km/s": 4.0, "shear_sound_speed_of_a_polycrystal_in_km/s": 0.56, "Debye_mean_of_the_sound_speeds_in_km/s": 0.63, "highest_sound_speed_in_any_direction_in_km/s": 4.03, "lowest_sound_speed_in_any_direction_in_km/s": 0.48, "acoustic_impedance_of_a_polycrystal_in_MRayl": 39.0, "Debye_temperature_from_the_elastic_constants_in_K": 75, "least_lattice_thermal_conductivity_at_300_K_by_Cahill's_model_in_W/(m_K)": 0.42, "lattice_thermal_conductivity_at_300_K_by_Slack's_formula_in_W/(m_K)": null}, "structure": {"origin_choice": 2, "cell": {"a": 7.255}, "sites": [["Hf", "8a", 0.125, 0.125, 0.125], ["V", "16d", 0.5, 0.5, 0.5]], "relaxed_in": "rev-vdW-DF2", "starting_structure": "a measured one from the Crystallography Open Database"}, "notes_on_the_results": {"notes": ["Sound, from the elastic constants by VASP's rev-vdW-DF2: in a polycrystal 4.00 km/s lengthwise and 0.56 in shear, from a bulk modulus of 152 GPa, a shear modulus of 3.0 GPa and a density of 9.75 g/cm³. Its acoustic impedance is 39.0 MRayl.", "The three waves' speeds in km/s are 4.03, 0.48 and 0.48 along a. Over all directions they range from 0.48 to 4.03.", "Debye temperature: 75 K, from a mean speed of 0.63 km/s, which is over the single crystal's directions and weights the slowest waves most.", "Cahill's model gives 0.42 W/(m K) at 300 K for the conductivity that its lattice would have as a glass, which is roughly the least that it could have.", "In rev-vdW-DF2 it is a metal, whose electrons carry and scatter heat, so Slack's estimate is left out."]}, "run_times": {"this_calculation": ["The learned potential PET-OMat, finite-difference Hessian to precondition DFT's relaxation, 2 runs (6 atoms): 11 to 13 s each on 4 vCPUs (Intel Xeon).", "VASP, rev-vdW-DF2 relaxation in a fixed cell for the elastic constants, 2 runs (6 atoms, 13×13×13 k-mesh, 2 steps): 6.8 to 10 min each on 16 vCPUs.", "Together these used 4.5 vCPU-hours."]}}